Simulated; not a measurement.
{"formula": "KTaWO6", "space_group": "Ima2", "property": "band gap", "method": {"name": "HSE06, without phonons or spin–orbit coupling, but for the values that name the coupling", "program": "dft"}, "notes": ["The change that spin–orbit coupling makes to the gap is from HSE06 made self-consistent with it.", "Coordinates of k are in the reciprocal axes of the conventional cell."], "structure": {"cell": {"a": 7.33, "b": 10.117, "c": 7.619}, "sites": [["K", "4b", 0.25, 0.1652, 0], ["Ta", "4a", 0, 0, 0.3751], ["W", "4b", 0.25, 0.7413, 0.1554], ["O", "4b", 0.25, 0.0694, 0.3611], ["O", "4b", 0.25, 0.6774, 0.3699], ["O", "8c", 0.0691, 0.6293, 0.6852], ["O", "8c", 0.069, 0.6298, 0.051]], "relaxed_in": "r²SCAN", "starting_structure": "a calculated one from the Alexandria database"}, "values": {"band_gap_eV": 4.76, "gap_type": "indirect", "valence_top_at": "zone-boundary point k = (0, 1, 0)", "conduction_bottom_at": "Γ", "least_direct_gap_eV": 4.98, "least_direct_gap_at": "zone-boundary point k = (0, 0.5, 0.5)", "band_gap_with_spin_orbit_eV": 4.72, "least_direct_gap_with_spin_orbit_eV": 4.91}, "ground_state": {"method": "r²SCAN", "program": "dft", "energy_above_hull_meV_per_atom": 0, "band_gap_eV": 3.74, "band_gap_with_spin_orbit_eV": 3.7, "magnetic_order": "none"}, "notes_on_the_results": {"on_the_method": {"known_error": "In our tests on 35 oxides of early transition metals to which it gave over 4 eV, HSE06's gap was always wider than the measured one, mostly an edge of absorption, by 1.0 eV on average."}}, "run_times": {"this_property": ["HSE06 single point with band energies, 2 runs (18 atoms): 16 s (3×3×3 k-mesh, bands at 6 k-points) and 19 s (16 k-points, bands at 1 k-point) on 16 vCPUs.", "HSE06+SOC single point with band energies (18 atoms, 16 k-points, bands at 1 k-point): 2.7 min on 16 vCPUs (Intel Xeon).", "Together these used 53 vCPU-minutes."]}}